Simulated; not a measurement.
{"formula": "ZnGeP2", "space_group": "I-42d", "property": "the elastic constants, and the bulk, shear and Young's moduli", "method": {"name": "small strains, starting from the crystal as relaxed in vdW-DF3-opt2", "program": "VASP 6.6.1", "run_in": "vdW-DF3-opt2", "as_run": ["VASP strained the relaxed crystal, in vdW-DF3-opt2."], "in_general": "The cell is strained slightly along each independent direction, its atoms are relaxed, and the elastic constants are read from the stresses, in the ground state's own method and magnetic order. The moduli are Hill's means for a dense polycrystal at 0 K. They say how a perfect crystal gives at first, and nothing of when it yields or breaks. Our DFT code, VASP or ABINIT gives the forces and stresses, and our own scripts fit the constants to them. Outside our DFT code they also relax the atoms, and they correct VASP's stress for its cutoff."}, "notes": ["VASP strained the relaxed crystal, in vdW-DF3-opt2."], "structure": {"cell": {"a": 5.464, "c": 10.772}, "sites": [["Zn", "4a", 0, 0, 0], ["Ge", "4b", 0, 0, 0.5], ["P", "8d", 0.2525, 0.25, 0.125]], "relaxed_in": "vdW-DF3-opt2", "starting_structure": "a measured one from the Crystallography Open Database"}, "values": {"bulk_modulus_in_GPa": 78, "shear_modulus_in_GPa": 49, "Young's_modulus_in_GPa": 122}, "notes_on_the_results": {"notes": ["Elastic constants in GPa (atoms relaxed under strains of about 1%, x along a and y in the plane of a and b): C₁₁ = 124, C₁₂ = 54.5, C₁₃ = 55.7, C₃₃ = 122, C₄₄ = 63.9, C₆₆ = 63.3.", "A polycrystal, by Hill's mean: bulk modulus 78.0 GPa, shear modulus 49.5 GPa, Young's modulus 122 GPa, Poisson's ratio 0.24."]}, "run_times": {"this_calculation": ["The learned potential PET-OMat, finite-difference Hessian to precondition DFT's relaxation, 4 runs (8 atoms): 11 to 12 s each on 4 vCPUs (AMD EPYC), summing to 45 s.", "VASP, vdW-DF3-opt2 relaxation in a fixed cell for the elastic constants, 4 runs (8 atoms, 147 k-points): from 75 s (2 steps) to 2.8 min (3 steps) on 16 vCPUs, summing to 8.3 min.", "Together these used 2.3 vCPU-hours."]}}